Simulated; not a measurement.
{"material": "amorphous Ta₆₇Nb₂₄La₉ oxide", "family": "optical oxide films and glasses", "design": {"base": "Ta", "second": "Nb", "second_percent": 24, "third": "La", "third_percent": 9, "fourth": null, "fourth_percent": 0}, "nominal_atomic_percent": {"La": 2.64, "Nb": 7.04, "O": 70.67, "Ta": 19.65}, "method": "One cell of this glass, which learned potentials quenched from the melt and DFT then relaxed. One cell's values scatter about the glass's. Springs kept the hot anions from pairing. So fast a quench leaves more disorder than a real glass has, and the composition may really crystallise or unmix. VASP then calculated the cells in r²SCAN+rVV10 at one k-point, without spin. A cell counts as relaxed if no force is over 0.15 eV/Å. A learned potential proposes how the ions follow a strain or a field, and directions in which it slides are pinned. That can leave one cell's modulus a fifth too high. The moduli are Voigt's averages, an upper bound. Neighbours are counted within 1.32 times the cation's usual distance to its three nearest anions, and their means are over the cations. The mean bond length averages each kind of bond's median. The formation energy is from the elements' crystals and molecules, whose runs had their own cutoff and k-meshes, with no correction. The electrons' responses are plain r²SCAN's. The spectrum is of independent electrons on a finer mesh, with the empty bands raised by HSE06's shift. Tauc's line is fitted where α is 30,000 to 200,000 per cm, and no gap is given where it ends well below the cells' lowest transitions. The index is at 633 nm, from ε∞ in a finite field, with that spectrum's dispersion.", "check_against_measurements": {"summary": "Against measurements on dense films and bulk glasses of oxides and oxynitrides, this method's mean error, and its root-mean-square error in a change, were: density 1% low and 5% (45 cases); Young's modulus 18% low and 21% (29 cases); index 1% high and 3% (34 cases); dielectric constant κ 3% low and 37% (76 cases); Tauc gap 13% low and 23% (31 cases, and 1 with no value). Over amorphous materials of all sorts, they were 1% high and 2% for 50 bond lengths, and 1% high and 13% for 53 coordination numbers. No formation energy or thermal conductivity was compared.", "properties": {"density": {"bar": "met", "least_change_taken_as_resolved": "12%"}, "Young's modulus": {"bar": "missed, with an error in a change of 21% (23% among films), against a bar of 11% and 64% for predicting no change", "least_change_taken_as_resolved": "26%"}, "refractive index": {"bar": "missed, with an error in a change of 4.1% among films, against a bar of 3.5% and 19% for predicting no change", "least_change_taken_as_resolved": "7%"}, "dielectric constant κ": {"bar": "missed, with an error in a change of 37% (45% among films), against a bar of 15% and 90% for predicting no change", "least_change_taken_as_resolved": "57%"}, "Tauc gap": {"bar": "missed, with an error in a change of 23%, against a bar of 9% and 39% for predicting no change", "least_change_taken_as_resolved": "26%"}, "mean bond length": {"bar": "missed, with an error in a change of 2.7% among films, against a bar of 2% and 22% for predicting no change", "least_change_taken_as_resolved": "4%"}, "mean coordination number": {"bar": "missed, with an error in a change of 13% (15% among films), against a bar of 10% and 69% for predicting no change", "least_change_taken_as_resolved": "17%"}}}, "atoms_in_the_cell": {"La": 3, "Nb": 7, "O": 72, "Ta": 20}, "density_g_per_cm3": 7.174, "youngs_modulus_gpa": 102.002, "mean_coordination": 6.067, "mean_bond_length_angstrom": 2.044, "formation_energy_ev_per_atom": -3.077, "static_dielectric_constant": 27.283, "refractive_index": 2.207, "tauc_gap_ev": 4.299, "bulk_modulus_gpa": 95.565, "shear_modulus_gpa": 38.576, "electronic_dielectric_constant": 4.653, "hse06_gap_between_levels_at_gamma_ev": 4.254, "failures": [], "structure_from_the_learned_potential": {"cubic_cell_side_angstrom": 11.082, "positions_angstrom": {"La": [[3.507, 3.9, 10.585], [9.917, 5.471, 7.756], [9.39, 10.847, 5.119]], "Nb": [[0.601, 7.949, 5.087], [1.159, 3.029, 6.95], [1.9, 0.882, 9.286], [2.985, 8.074, 10.612], [0.667, 9.068, 8.041], [7.455, 4.42, 0.826], [6.674, 8.737, 6.414]], "O": [[1.895, 0.745, 1.778], [5.675, 0.417, 0.477], [0.048, 4.387, 6.019], [1.084, 6.111, 4.023], [2.529, 10.948, 4.79], [1.229, 3.646, 10.925], [0.912, 7.883, 9.853], [9.31, 1.229, 6.885], [8.036, 8.759, 4.876], [7.063, 7.104, 3.118], [1.879, 7.6, 1.309], [1.798, 10.115, 9.265], [7.181, 6.224, 0.441], [10.496, 8.732, 3.906], [9.299, 7.961, 10.34], [2.872, 3.18, 6.221], [5.467, 3.585, 6.305], [5.15, 9.413, 7.302], [4.052, 5.174, 4.307], [1.379, 4.87, 7.974], [7.617, 9.996, 10.063], [7.876, 4.217, 7.985], [4.344, 0.324, 2.855], [10.363, 2.243, 1.205], [10.976, 6.015, 0.801], [10.089, 7.886, 8.005], [4.976, 3.528, 8.773], [4.334, 7.354, 2.821], [9.145, 4.296, 0.03], [7.415, 1.392, 4.862], [9.983, 6.604, 5.215], [3.351, 8.054, 8.807], [1.2, 7.284, 7.008], [2.354, 9.469, 6.919], [4.643, 1.117, 5.697], [3.435, 9.778, 0.388], [5.451, 9.945, 4.973], [2.557, 2.683, 8.539], [6.975, 4.864, 4.804], [6.482, 3.423, 10.715], [10.222, 10.305, 8.655], [9.261, 5.592, 3.076], [0.705, 1.976, 5.246], [0.289, 0.992, 10.3], [9.016, 11.03, 1.071], [6.448, 8.79, 1.178], [0.006, 9.481, 6.211], [5.59, 2.638, 3.654], [9.368, 7.999, 1.885], [7.803, 3.273, 2.328], [2.922, 5.039, 1.983], [8.381, 1.786, 9.506], [10.619, 3.142, 8.357], [7.399, 7.73, 7.964], [2.717, 5.992, 9.97], [0.375, 3.964, 2.754], [6.138, 1.578, 7.819], [0.219, 9.669, 0.776], [10.955, 0.409, 3.204], [8.023, 9.984, 7.129], [7.01, 10.924, 2.795], [4.487, 7.232, 0.199], [4.118, 2.556, 1.356], [5.973, 7.093, 5.807], [9.356, 3.33, 4.567], [5.601, 4.931, 1.908], [4.02, 5.768, 7.154], [2.773, 2.65, 3.616], [0.828, 1.128, 7.652], [3.55, 0.548, 7.813], [2.196, 8.223, 4.193], [3.295, 1.33, 10.477]], "Ta": [[2.566, 6.75, 2.809], [8.864, 7.462, 3.602], [1.636, 1.142, 3.849], [10.924, 4.06, 0.888], [5.856, 7.011, 1.66], [4.316, 2.373, 7.335], [3.81, 10.428, 6.34], [10.603, 4.805, 4.19], [6.929, 2.903, 8.846], [10.714, 7.861, 0.421], [5.779, 0.524, 4.079], [9.96, 1.351, 8.547], [3.759, 0.44, 1.053], [8.601, 8.995, 8.76], [2.543, 6.327, 8.115], [7.539, 3.198, 4.176], [5.258, 5.336, 5.683], [10.826, 0.409, 1.24], [7.168, 10.45, 0.831], [4.147, 3.688, 2.838]]}}, "structure_relaxed_by_dft": {"cubic_cell_side_angstrom": 11.056, "positions_angstrom": {"La": [[3.488, 3.909, 10.536], [9.855, 5.463, 7.635], [9.291, 10.779, 4.993]], "Nb": [[0.565, 7.923, 5.037], [1.221, 3.044, 6.933], [1.958, 0.836, 9.259], [3.0, 8.182, 10.507], [0.675, 9.064, 7.971], [7.415, 4.353, 0.988], [6.618, 8.711, 6.361]], "O": [[1.895, 0.735, 1.767], [5.724, 0.471, 0.489], [0.26, 4.485, 5.965], [0.977, 6.137, 3.87], [2.521, 10.948, 4.789], [1.21, 3.552, 10.891], [0.983, 7.742, 9.572], [9.329, 1.1, 6.836], [7.97, 8.678, 4.863], [7.042, 7.09, 3.055], [1.85, 7.622, 1.199], [1.867, 10.019, 9.302], [7.134, 6.132, 0.456], [10.404, 8.696, 3.842], [9.328, 7.791, 10.199], [2.959, 3.217, 6.2], [5.637, 3.542, 6.159], [5.175, 9.486, 7.32], [3.937, 5.168, 4.335], [1.355, 4.842, 8.063], [7.661, 9.891, 10.059], [7.878, 4.194, 8.06], [4.347, 0.348, 2.868], [10.324, 2.147, 1.153], [11.024, 5.926, 0.743], [10.052, 7.867, 7.848], [5.028, 3.552, 8.734], [4.286, 7.314, 2.786], [9.094, 4.211, 0.171], [7.366, 1.427, 4.951], [9.918, 6.574, 5.184], [3.489, 8.025, 8.754], [1.218, 7.266, 6.893], [2.347, 9.463, 6.927], [4.656, 1.118, 5.701], [3.473, 9.825, 0.396], [5.441, 9.936, 4.95], [2.594, 2.677, 8.501], [6.867, 5.157, 4.867], [6.494, 3.305, 10.817], [10.229, 10.232, 8.631], [9.279, 5.571, 2.996], [0.697, 2.014, 5.263], [0.325, 0.939, 10.25], [9.061, 10.896, 1.106], [6.462, 8.8, 1.225], [0.003, 9.475, 6.121], [5.525, 2.651, 3.658], [9.386, 7.907, 1.79], [7.705, 3.434, 2.645], [2.839, 5.031, 1.955], [8.431, 1.721, 9.497], [10.592, 3.102, 8.207], [7.371, 7.641, 7.867], [2.736, 6.035, 10.038], [0.3, 3.784, 2.818], [6.169, 1.572, 7.844], [0.253, 9.587, 0.614], [10.934, 0.373, 3.195], [7.974, 9.945, 7.12], [7.072, 10.933, 2.824], [4.53, 7.35, 0.146], [4.079, 2.575, 1.358], [5.638, 7.187, 5.801], [9.129, 3.615, 4.922], [5.498, 4.939, 1.915], [3.921, 5.669, 7.258], [2.726, 2.661, 3.599], [0.888, 1.094, 7.643], [3.57, 0.568, 7.795], [2.156, 8.22, 4.136], [3.335, 1.346, 10.421]], "Ta": [[2.495, 6.774, 2.725], [8.83, 7.395, 3.544], [1.608, 1.151, 3.84], [10.904, 3.976, 0.924], [5.801, 7.008, 1.603], [4.378, 2.363, 7.316], [3.829, 10.417, 6.311], [10.548, 4.757, 4.201], [6.958, 2.871, 8.933], [10.688, 7.768, 0.374], [5.812, 0.559, 4.067], [9.984, 1.294, 8.488], [3.823, 0.505, 1.062], [8.576, 8.909, 8.672], [2.444, 6.351, 8.194], [7.289, 3.345, 4.515], [5.102, 5.376, 5.741], [10.88, 0.347, 1.203], [7.207, 10.424, 0.818], [4.09, 3.735, 2.842]]}}, "run_times": ["melt and quench on the learned potential PET-MAD-S 1.6 (with VASP's single points, to correct its pressure), 6 runs (96 to 102 atoms): 7,634 to 10,477 s each on 4 vCPUs (AMD EPYC).", "r²SCAN+rVV10 relaxation in VASP, 6 runs (96 to 102 atoms): 1,153 to 2,559 s each on 16 vCPUs (AMD EPYC, Intel Xeon).", "r²SCAN response to a field in VASP, 4 runs (96 to 102 atoms): 2,369 to 3,581 s each on 16 vCPUs (AMD EPYC, Intel Xeon).", "r²SCAN+rVV10 force constants in VASP, 4 runs (96 to 102 atoms): 687 to 1,229 s each on 16 vCPUs (AMD EPYC, Intel Xeon).", "r²SCAN+rVV10 elastic constants in VASP, 6 runs (96 to 102 atoms): 1,086 to 2,505 s each on 16 vCPUs (AMD EPYC, Intel Xeon).", "HSE06 levels in VASP, 4 runs (96 to 102 atoms): 272 to 457 s each on 16 vCPUs (AMD EPYC, Intel Xeon).", "r²SCAN optical spectrum in VASP, 4 runs (96 to 102 atoms): 619 to 1,453 s each on 16 vCPUs (AMD EPYC, Intel Xeon).", "r²SCAN response to a field in VASP (again, by damped steps, as the Born charges had missed their sum rule) (96 atoms): 3,916 s on 16 vCPUs (Intel Xeon)."]}